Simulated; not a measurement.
{"formula": "Zr2Cr3Si4", "space_group": "P2_1/c", "property": "electric field gradients and quadrupole couplings", "method": {"name": "r²SCAN", "program": "dft", "known_error": "In our tests on 74 crystals, none a known magnet or with a U, 83 quadrupole couplings lay typically 10% from the measured ones, but small ones can be far off, and in four salts with nearly degenerate d orbitals Fe's Mössbauer splittings were mostly 1.6 to 3 times too large."}, "notes": ["The gradients are for atoms at rest. Vzz is the tensor's principal value of largest size. A coupling is the size of eQVzz/h, for the isotope's tabulated quadrupole moment Q (Stone, IAEA, INDC(NDS)-0833, 2021). A site's number counts its element's sites in the structure's order.", "The gradients are those of the magnetic state, whose order, uneven filling of the orbitals or slight distortion can give a site a gradient or an asymmetry that the structure's symmetry forbids. Where it makes a site's atoms differ, the largest is given. An NQR line leaves out the hyperfine field of that order, which would split it.", "The remaining notes are on the crystal's structure and ground state.", "r²SCAN puts the magnetic metals Cr, Fe and Co too low in energy beside many of their compounds, so one that has been made can seem unstable, most of all where that element is among its competing phases.", "r²SCAN can give a metal moments that are too large, or that the real one lacks, and can choose the wrong order."], "caution": "Some of these results are doubtful; see the notes after them.", "values": {"sites": {"Zr": {"Vzz_1e21_V_per_m2": 1.48, "asymmetry": 0.61, "isotope": "91Zr", "quadrupole_coupling_size_MHz": 6.28, "highest_NQR_line_MHz": 1.77}, "Cr1": {"Vzz_1e21_V_per_m2": 0.78, "asymmetry": 0.99, "isotope": "53Cr", "quadrupole_coupling_size_MHz": 2.82, "highest_NQR_line_MHz": 1.63}, "Cr2": {"Vzz_1e21_V_per_m2": -2.3, "asymmetry": 0.29, "Vzz_axis": "at 68° to its shortest bond (to Si)", "isotope": "53Cr", "quadrupole_coupling_size_MHz": 8.33, "highest_NQR_line_MHz": 4.22}, "Si1": {"Vzz_1e21_V_per_m2": 1.59, "asymmetry": 0.66}, "Si2": {"Vzz_1e21_V_per_m2": 1.73, "asymmetry": 0.33}}}, "structure": {"cell": {"a": 6.532, "b": 6.523, "c": 6.497, "beta": 109.67}, "sites": [["Zr", "4e", 0.3088, 0.1699, 0.4374], ["Cr", "2a", 0, 0, 0], ["Cr", "4e", 0.2506, 0.6573, 0.2479], ["Si", "4e", 0.0083, 0.6348, 0.8708], ["Si", "4e", 0.4112, 0.5484, 0.6342]], "relaxed_in": "r²SCAN", "starting_structure": "a calculated one from the Alexandria database"}, "ground_state": {"method": "r²SCAN", "program": "dft", "energy_above_hull_meV_per_atom": 2, "magnetic_order": "antiferromagnetic"}, "notes_on_the_results": {"notes": ["By Löwdin's projections, Cr1's d orbitals hold 5.25 electrons, and dxy + dx²−y² − (dxz + dyz)/2 − dz² is +0.03, with z along the axis of Vzz; Cr2's d orbitals hold 5.37 electrons, and dxy + dx²−y² − (dxz + dyz)/2 − dz² is −0.09, with z along the axis of Vzz. These counts move charge from anions to cations, so they compare only between sites with like neighbours, and to about 0.03 electron. A positive imbalance makes Vzz more positive, but uneven p orbitals, which aren't counted, often outweigh it.", "At Zr, Si1 and Si2, a coarser mesh of k-points may change the gradient by up to a quarter, or by 0.04 × 10²¹ V/m² where it is small.", "Where the asymmetry is near 1, Vzz's sign and axis say little."]}, "run_times": {"this_property": ["r²SCAN single point with electric field gradients, 2 runs (36 atoms, spin-polarised): 63 s (120 k-points) and 2.0 min (192 k-points) on 16 vCPUs (AMD EPYC).", "r²SCAN single point (36 atoms, 192 k-points, spin-polarised): 2.1 min on 16 vCPUs (AMD EPYC).", "Together these used 83 vCPU-minutes."]}}